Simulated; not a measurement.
{"series": "Crystals in P6_3/mcm with 2 Cu, 6 Sb and 4+6 X in the primitive cell: Hall coefficients", "what_changes": "the element X, and at times its site or the structure's type", "about": "These values are gathered from the members' own records, and the series may have further members that aren't given here. A pair of members is compared in the methods that have both. The methods disagree on it if two put it in opposite orders, each by more than any stated margin, and it's otherwise too close to tell if one is within that margin. Signs are counted likewise. A percentage is null where the mean size is within the margin. Agreement between methods doesn't show that they're right.", "quantities": [{"quantity": "the mean weak-field Hall coefficient at 295 K, for equal mean free paths, in 1e-10 m³/C", "methods_and_checks": ["Plane-wave PAW DFT, on perfect crystals at zero pressure, some of which may really be disordered, or stable only at another pressure or temperature. The main method is r²SCAN. Every method takes the main one's 0 K lattice. The transport is semiclassical, and the scattering isn't calculated: all states are assumed to have equal paths. The mean is a third of the Hall tensor's trace, and is negative for electrons. Our Hall coefficients missed their lab check, which was fixed beforehand for equal paths. In 15 nonmagnetic compounds at room temperature, two of them silicides and none an aluminide, the main method's differed from the measured ones by a median 59%, with one sign wrong, and 5 of 14 elements' signs were wrong too. For equal times the compounds' differed by 57%, with no sign wrong. With the phonons' own scattering they differed by 39%, with no sign wrong, in the 14 that gave a value. Most of the measurements are of films or were read off figures, and three doubtful ones were left out. Other studies of three of our worst misses, which we looked for only afterwards, differ from those used by up to tenfold and lie nearer to ours, so these figures may overstate our errors up to twofold."], "members": [{"member": "Ti5CuSb3 (P6_3/mcm)", "note": "In HSE06 the program warned of a possible lower state, with a gap or unpaired spins, though true metals can get that warning too. None was searched for. In r²SCAN its bands' parts of the mean Hall coefficient for equal paths nearly cancel, so unequal scattering could change even its sign. In r²SCAN its ρλ differs 2.4-fold between directions, so a polycrystal's Hall coefficient can lie far from this mean.", "r²SCAN": -0.927, "PBEsol": -2.75, "LAK": -0.375, "HSE06": 0.572, "r²SCAN with spin–orbit coupling": -0.998}, {"member": "Zr5CuSb3 (P6_3/mcm)", "note": "In HSE06 the program warned of a possible lower state, with a gap or unpaired spins, though true metals can get that warning too. None was searched for. In r²SCAN its ρλ differs 3.4-fold between directions, so a polycrystal's Hall coefficient can lie far from this mean.", "r²SCAN": -4.54, "PBEsol": -4.74, "LAK": -3.86, "HSE06": -3.8, "r²SCAN with spin–orbit coupling": -4.78}, {"member": "Hf5CuSb3 (P6_3/mcm)", "note": "In HSE06 the program warned of a possible lower state, with a gap or unpaired spins, though true metals can get that warning too. None was searched for. In r²SCAN its ρλ differs 2.8-fold between directions, so a polycrystal's Hall coefficient can lie far from this mean.", "r²SCAN": -4.9, "PBEsol": -5.86, "LAK": -4.44, "HSE06": -4.54, "r²SCAN with spin–orbit coupling": -6.0}], "agreement": {"margin": 0.05, "all methods": {"on_each_member's_sign": {"agree": 2, "disagree": 1}, "on_each_pair's_order": {"agree": 3, "disagree": 0}}, "PBEsol against r²SCAN": {"on_each_member's_sign": {"agree": 3, "disagree": 0}, "on_each_pair's_order": {"agree": 3, "disagree": 0}, "mean_difference": -0.994, "mean_absolute_difference_as_percent_of_the_mean_size": 28.8, "mean_absolute_difference_in_changes_between_members_as_percent_of_their_mean_size": 40.9}, "LAK against r²SCAN": {"on_each_member's_sign": {"agree": 3, "disagree": 0}, "on_each_pair's_order": {"agree": 3, "disagree": 0}, "mean_difference": 0.564, "mean_absolute_difference_as_percent_of_the_mean_size": 16.3, "mean_absolute_difference_in_changes_between_members_as_percent_of_their_mean_size": 5.5}, "HSE06 against r²SCAN": {"on_each_member's_sign": {"agree": 2, "disagree": 1}, "on_each_pair's_order": {"agree": 3, "disagree": 0}, "mean_difference": 0.866, "mean_absolute_difference_as_percent_of_the_mean_size": 25.1, "mean_absolute_difference_in_changes_between_members_as_percent_of_their_mean_size": 28.7}, "r²SCAN with spin–orbit coupling against r²SCAN": {"on_each_member's_sign": {"agree": 3, "disagree": 0}, "on_each_pair's_order": {"agree": 3, "disagree": 0}, "mean_difference": -0.47, "mean_absolute_difference_as_percent_of_the_mean_size": 13.6, "mean_absolute_difference_in_changes_between_members_as_percent_of_their_mean_size": 25.9}}}, {"quantity": "the mean weak-field Hall coefficient at 295 K, for equal relaxation times, in 1e-10 m³/C", "methods_and_checks": ["Plane-wave PAW DFT, on perfect crystals at zero pressure, some of which may really be disordered, or stable only at another pressure or temperature. The main method is r²SCAN. Every method takes the main one's 0 K lattice. The transport is semiclassical, and the scattering isn't calculated: all states are assumed to have equal times. The mean is a third of the Hall tensor's trace, and is negative for electrons. Our Hall coefficients missed their lab check, which was fixed beforehand for equal paths. In 15 nonmagnetic compounds at room temperature, two of them silicides and none an aluminide, the main method's differed from the measured ones by a median 59%, with one sign wrong, and 5 of 14 elements' signs were wrong too. For equal times the compounds' differed by 57%, with no sign wrong. With the phonons' own scattering they differed by 39%, with no sign wrong, in the 14 that gave a value. Most of the measurements are of films or were read off figures, and three doubtful ones were left out. Other studies of three of our worst misses, which we looked for only afterwards, differ from those used by up to tenfold and lie nearer to ours, so these figures may overstate our errors up to twofold."], "members": [{"member": "Ti5CuSb3 (P6_3/mcm)", "note": "In HSE06 the program warned of a possible lower state, with a gap or unpaired spins, though true metals can get that warning too. None was searched for. In r²SCAN its bands' parts of the mean Hall coefficient for equal paths nearly cancel, so unequal scattering could change even its sign. In r²SCAN its ρλ differs 2.4-fold between directions, so a polycrystal's Hall coefficient can lie far from this mean.", "r²SCAN": -1.36, "PBEsol": -2.96, "LAK": -0.983, "HSE06": 0.132, "r²SCAN with spin–orbit coupling": -1.37}, {"member": "Zr5CuSb3 (P6_3/mcm)", "note": "In HSE06 the program warned of a possible lower state, with a gap or unpaired spins, though true metals can get that warning too. None was searched for. In r²SCAN its ρλ differs 3.4-fold between directions, so a polycrystal's Hall coefficient can lie far from this mean.", "r²SCAN": -2.35, "PBEsol": -2.91, "LAK": -2.25, "HSE06": -1.76, "r²SCAN with spin–orbit coupling": -1.7}, {"member": "Hf5CuSb3 (P6_3/mcm)", "note": "In HSE06 the program warned of a possible lower state, with a gap or unpaired spins, though true metals can get that warning too. None was searched for. In r²SCAN its ρλ differs 2.8-fold between directions, so a polycrystal's Hall coefficient can lie far from this mean.", "r²SCAN": -3.71, "PBEsol": -4.56, "LAK": -3.65, "HSE06": -3.59, "r²SCAN with spin–orbit coupling": -2.54}], "agreement": {"margin": 0.05, "all methods": {"on_each_member's_sign": {"agree": 2, "disagree": 1}, "on_each_pair's_order": {"agree": 2, "disagree": 0, "too_close_to_tell": 1}}, "PBEsol against r²SCAN": {"on_each_member's_sign": {"agree": 3, "disagree": 0}, "on_each_pair's_order": {"agree": 2, "disagree": 0, "too_close_to_tell": 1}, "mean_difference": -1.0, "mean_absolute_difference_as_percent_of_the_mean_size": 40.6, "mean_absolute_difference_in_changes_between_members_as_percent_of_their_mean_size": 44.3}, "LAK against r²SCAN": {"on_each_member's_sign": {"agree": 3, "disagree": 0}, "on_each_pair's_order": {"agree": 3, "disagree": 0}, "mean_difference": 0.179, "mean_absolute_difference_as_percent_of_the_mean_size": 7.2, "mean_absolute_difference_in_changes_between_members_as_percent_of_their_mean_size": 13.5}, "HSE06 against r²SCAN": {"on_each_member's_sign": {"agree": 2, "disagree": 1}, "on_each_pair's_order": {"agree": 3, "disagree": 0}, "mean_difference": 0.734, "mean_absolute_difference_as_percent_of_the_mean_size": 29.7, "mean_absolute_difference_in_changes_between_members_as_percent_of_their_mean_size": 58.4}, "r²SCAN with spin–orbit coupling against r²SCAN": {"on_each_member's_sign": {"agree": 3, "disagree": 0}, "on_each_pair's_order": {"agree": 3, "disagree": 0}, "mean_difference": 0.603, "mean_absolute_difference_as_percent_of_the_mean_size": 24.7, "mean_absolute_difference_in_changes_between_members_as_percent_of_their_mean_size": 50.2}}}, {"quantity": "the transverse magnetoresistance at 295 K, in 10 T and for a path of 10 nm, in %", "methods_and_checks": ["Plane-wave PAW DFT, on perfect crystals at zero pressure, some of which may really be disordered, or stable only at another pressure or temperature. The main method is r²SCAN. Every method takes the main one's 0 K lattice. The transport is semiclassical, and the scattering isn't calculated: all states are assumed to have equal paths. It's a mean over three axes at right angles, and has no lab check."], "members": [{"member": "Ti5CuSb3 (P6_3/mcm)", "note": "In HSE06 the program warned of a possible lower state, with a gap or unpaired spins, though true metals can get that warning too. None was searched for.", "r²SCAN": 3.1, "PBEsol": 2.9, "LAK": 3.3, "HSE06": 3.4, "r²SCAN with spin–orbit coupling": 3.5}, {"member": "Zr5CuSb3 (P6_3/mcm)", "note": "In HSE06 the program warned of a possible lower state, with a gap or unpaired spins, though true metals can get that warning too. None was searched for.", "r²SCAN": 3.1, "PBEsol": 3.2, "LAK": 3.1, "HSE06": 3.1, "r²SCAN with spin–orbit coupling": 3.1}, {"member": "Hf5CuSb3 (P6_3/mcm)", "note": "In HSE06 the program warned of a possible lower state, with a gap or unpaired spins, though true metals can get that warning too. None was searched for.", "r²SCAN": 2.9, "PBEsol": 2.8, "LAK": 3.0, "HSE06": 2.9, "r²SCAN with spin–orbit coupling": 2.7}], "agreement": {"margin": 0.01, "all methods": {"on_each_member's_sign": {"agree": 3, "disagree": 0}, "on_each_pair's_order": {"agree": 2, "disagree": 1}}, "PBEsol against r²SCAN": {"on_each_member's_sign": {"agree": 3, "disagree": 0}, "on_each_pair's_order": {"agree": 2, "disagree": 0, "too_close_to_tell": 1}, "mean_difference": -0.0667, "mean_absolute_difference_as_percent_of_the_mean_size": 4.4, "mean_absolute_difference_in_changes_between_members_as_percent_of_their_mean_size": 150.0}, "LAK against r²SCAN": {"on_each_member's_sign": {"agree": 3, "disagree": 0}, "on_each_pair's_order": {"agree": 2, "disagree": 0, "too_close_to_tell": 1}, "mean_difference": 0.1, "mean_absolute_difference_as_percent_of_the_mean_size": 3.3, "mean_absolute_difference_in_changes_between_members_as_percent_of_their_mean_size": 100.0}, "HSE06 against r²SCAN": {"on_each_member's_sign": {"agree": 3, "disagree": 0}, "on_each_pair's_order": {"agree": 2, "disagree": 0, "too_close_to_tell": 1}, "mean_difference": 0.1, "mean_absolute_difference_as_percent_of_the_mean_size": 3.3, "mean_absolute_difference_in_changes_between_members_as_percent_of_their_mean_size": 150.0}, "r²SCAN with spin–orbit coupling against r²SCAN": {"on_each_member's_sign": {"agree": 3, "disagree": 0}, "on_each_pair's_order": {"agree": 2, "disagree": 0, "too_close_to_tell": 1}, "mean_difference": 0.0667, "mean_absolute_difference_as_percent_of_the_mean_size": 6.6, "mean_absolute_difference_in_changes_between_members_as_percent_of_their_mean_size": 300.0}}}]}